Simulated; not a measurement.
{"property": "core-level binding energies and their shifts (XPS)", "surface": "TiN(111), with a full layer of NH in the places of the next N", "species": "What this step leaves on the surface.", "step": "First ligand exchange, on TiN(111), with a full layer of NH in the places of the next N: WF₆ binds at N–H and loses F as HF", "equation": "N–H* + WF₆ → N–WF₅* + HF", "notation": "A star marks what is bound to the surface.", "molecules": ["WF₆, tungsten hexafluoride", "HF, hydrogen fluoride"], "structure_from": "r²SCAN+rVV10 in our DFT code relaxed it, after a search with a learned potential. In that functional the step's energy is -0.74 eV, where a negative one is downhill. That doesn't show that the step occurs, and the product may have lower forms.", "series": ["Core levels after a step on several surfaces: WF₆ binds at X–H and loses F as HF, changing the surface"], "slab": "The slab was cut from the bulk crystal, with 7 atomic layers, of which 4 are Ti. The lowest 3 are held at the bulk's places. A held layer of O covers its back. Here its cell has 48 Ti, 48 N, 12 O, 11 H, W and 5 F in all, on 0.93 nm², which makes 1.08 of the added species per nm². The full, ordered layer is an idealised ending.", "definition": "A binding energy is the energy that takes one electron out of that atom's core shell, with the other electrons relaxed and the nuclei held, as in the main line of an X-ray photoelectron spectrum (XPS). It counts from the Fermi level. For a shift from a gas, the clean face's work function is added. A shift is this line less the other, so that a positive one is a higher binding energy. Its initial-state part is the change in the depth of the shell's Kohn–Sham level without a hole, and its final-state part is the rest, which is negative where the hole is better screened. Satellites, multiplets and vibrations are left out.", "method": "Plane-wave PAW DFT in VASP 6.6.1, in r²SCAN, RPBE and PBEsol, all on that one structure, with a cutoff of 450 eV, real-space projectors, Gaussian smearing of 0.15 eV, a shifted 3×3 mesh, and the Coulomb kernel cut off across the vacuum. The PAW files are Ti_sv, N_GW, O, H, W_sv_GW and F. Each energy is the difference of two self-consistent total energies, with and without the hole (ΔSCF). The hole is spherical and has no spin, and the rest of the core is frozen. The runs have no spin. The electron goes to the Fermi level. Our own classical correction, for a charge and its mirror image with the calculated dipole, takes out the repulsion of the hole's periodic images. Charges are Bader's, from critic2, and count the hole's own. They're only a rough guide to a shift, since a hole makes its atom's basin swell, and the border between two atoms of one element moves easily. So a species' gain of Bader electrons overstates what the hole draws from the slab, most of all where its atom is bonded to the surface. A bond here is a distance within about 0.4 Å of the sum of two covalent radii.", "scale": "The calculation gives only differences, so each functional is made to match one measured line of each element, which no shift depends on: W 4f7/2 at 31.4 eV from the Fermi level in tungsten (as given by the X-Ray Data Booklet); F 1s at 694.31 eV in HF gas (as given by Beach, 1985); N 1s at 405.52 eV in NH3 gas (as given by Jana and Herbert, 2023); Ti 2p3/2 at 453.8 eV from the Fermi level in titanium (as given by the X-Ray Data Booklet).", "known_errors": "Our lab check was on faces of metals, clean and with atoms or small molecules. r²SCAN missed 19 measured shifts of the substrate's own top atoms by 0.07 eV on average, or 20% of their mean size (RPBE by 0.06 eV and PBEsol by 0.06 eV), and by 0.1 at most, and had the right sign in 15 of the 15 of 0.2 eV or more. It missed 34 binding energies by 0.20 eV on average, or 0.05% (RPBE by 0.26 eV and PBEsol by 0.27 eV), and by 0.7 at most. In a change of those from one species or surface to another it missed by 0.29 eV, or 23% of the changes' mean size. That met our own marks. It had no case like this one, with such a species on this sort of substrate, so these values' errors may be larger. A transition metal's own line in a compound is less sure: r²SCAN missed 6 measured shifts of Ti, Cr, Fe and Co between gases by 0.45 eV on average, or 18% (HSE06 by 0.30 eV). The scale of W and Ti is set in a metallic crystal, and carries over to other materials less well. On such scales r²SCAN's binding energies of gases were off from measurements by -0.1 to +0.1 eV for Sn, -1.2 to -0.3 eV for Ti, -1.1 to -0.3 eV for Cr, +0.3 to +0.4 eV for Fe and +0.2 to +0.9 eV for Co (at most 0.3%), and no other element was tested. A distance between such a line and another element's has that error too, and shifts between like compounds should be surer. On the molecules by which we chose the PAW files, r²SCAN's shifts differed on average from those of all-electron PySCF, whose whole core relaxes, by 0.07 eV for W (1%; 4 molecules; 0.03 eV in the final-state part alone), 0.03 eV for F (3%; 8 molecules; 0.01 eV in the final-state part alone), 0.04 eV for N (1%; 8 molecules; 0.02 eV in the final-state part alone) and 0.09 eV for Ti (3%; 3 molecules; 0.10 eV in the final-state part alone). In tests on Al, Cu or Ru, a line moved by 0.02 eV on average and 0.07 at most with the holes twice as far apart, at the same coverage (6 holes, in PBEsol); by 0.01 eV on average and 0.02 at most with a finer k-mesh (6 holes, in PBEsol); by 0.04 eV on average and 0.14 at most with a cutoff of 600 eV and exact projectors (6 holes, in r²SCAN). At the top of a tall species the holes' distance moved one by 0.11 eV. No thicker slab of a metal was tested. No shift of a surface species from a free molecule was checked against measurements, and such a one also has the error of the face's vacuum level. The lines are for this coverage, and include the field of the species in the other cells. In three PBEsol tests outside metals, a quarter of the coverage moved a line by 0.14 to 0.37 eV, or 14 to 27% of the species' change to the vacuum level. A line also depends on its structure: bonds 0.02 Å shorter moved one molecule's Hf 4f by 0.22 eV.", "substrate": {"about": "Its own lines are of a hole in a supercell of 128 atoms of the bulk crystal, at the slab's calculated lattice. The scales' crystals have lattices of their own, so even a pure metal's line can differ a little from the one that sets its scale.", "binding_energy_eV": {"Ti 2p3/2": {"r²SCAN": 454.73, "RPBE": 454.75, "PBEsol": 454.76}, "N 1s": {"r²SCAN": 397.22, "RPBE": 397.22, "PBEsol": 397.43}}, "clean_face's_work_function_eV": {"r²SCAN": 2.43, "RPBE": 2.39, "PBEsol": 2.54}, "work_function_with_the_species_in_r²SCAN_eV": 5.04}, "lines": [{"line": "W 4f7/2", "atom": "W1", "which_is": "W in F5W, bonded to 5 F, and to N of the surface", "atoms_like_it_with_itself": 1, "bond_lengths_ang": {"F": [1.88, 1.88, 1.88, 1.88, 1.92], "surface N": [1.87]}, "height_over_the_clean_face's_outermost_heavy_atom_ang": 2.1, "binding_energy_eV": {"r²SCAN": 34.49, "RPBE": 34.29, "PBEsol": 34.21}, "shifts": [{"from": "free WF6's W bonded to 6 F", "eV": {"r²SCAN": -8.95, "RPBE": -8.5, "PBEsol": -8.42}, "initial-state_part_in_r²SCAN_eV": -4.27, "final-state_part_in_r²SCAN_eV": -4.68}], "in_r²SCAN": {"bader_charge_without_and_with_the_hole_e": [3.16, 2.78], "species'_gain_of_bader_electrons_with_the_hole": 1.25, "correction_for_the_hole's_images_already_included_eV": -0.01}}, {"line": "F 1s", "atom": "F2", "which_is": "F in F5W, bonded to W", "atoms_like_it_with_itself": 1, "bond_lengths_ang": {"W": [1.92]}, "height_over_the_clean_face's_outermost_heavy_atom_ang": 4.1, "doubt": "The hole draws much of an electron from the slab, although it lies over 4 Å above the surface. That state may be weak in a spectrum, whose main line would then lie higher.", "binding_energy_eV": {"r²SCAN": 683.66, "RPBE": 683.66, "PBEsol": 683.72}, "shifts": [{"from": "free WF6's F bonded to W", "eV": {"r²SCAN": -7.3, "RPBE": -7.09, "PBEsol": -7.08}, "initial-state_part_in_r²SCAN_eV": -5.01, "final-state_part_in_r²SCAN_eV": -2.29}], "in_r²SCAN": {"bader_charge_without_and_with_the_hole_e": [-0.65, 0.02], "species'_gain_of_bader_electrons_with_the_hole": 0.82, "correction_for_the_hole's_images_already_included_eV": -0.21}}, {"line": "F 1s", "atom": "F3", "which_is": "F in F5W, bonded to W", "atoms_like_it_with_itself": 4, "bond_lengths_ang": {"W": [1.88]}, "hydrogen_bonds": ["accepted from N, 2.10 Å from the H", "accepted from N, 2.07 Å from the H"], "height_over_the_clean_face's_outermost_heavy_atom_ang": 2.3, "binding_energy_eV": {"r²SCAN": 684.93, "RPBE": 684.88, "PBEsol": 684.98}, "shifts": [{"from": "free WF6's F bonded to W", "eV": {"r²SCAN": -6.03, "RPBE": -5.87, "PBEsol": -5.82}, "initial-state_part_in_r²SCAN_eV": -3.36, "final-state_part_in_r²SCAN_eV": -2.67}], "in_r²SCAN": {"bader_charge_without_and_with_the_hole_e": [-0.65, 0.01], "species'_gain_of_bader_electrons_with_the_hole": 0.73, "range_of_the_like_atoms'_initial-state_shifts_from_this_one_eV": [-0.07, 0.03], "correction_for_the_hole's_images_already_included_eV": -0.02}}, {"line": "N 1s", "atom": "N4", "which_is": "surface N bonded to 3 Ti, and to W of the species", "atoms_like_it_with_itself": 1, "bond_lengths_ang": {"Ti": [2.2, 2.2, 2.2], "species W": [1.87]}, "height_over_the_clean_face's_outermost_heavy_atom_ang": 0.3, "binding_energy_eV": {"r²SCAN": 396.74, "RPBE": 396.7, "PBEsol": 396.93}, "shifts": [{"from": "the substrate's own line", "eV": {"r²SCAN": -0.48, "RPBE": -0.51, "PBEsol": -0.5}, "initial-state_part_in_r²SCAN_eV": -0.53, "final-state_part_in_r²SCAN_eV": 0.05}], "in_r²SCAN": {"bader_charge_without_and_with_the_hole_e": [-1.48, -1.29], "correction_for_the_hole's_images_already_included_eV": 0.0}}], "agreement_of_the_functionals": {"shifts_whose_sign_they_agree_on": 4, "shifts_whose_sign_they_disagree_on": 0, "their_mean_span": "0.25 eV, or 4% of the shifts' mean size"}, "clean_face's_top_atoms'_binding_energies_in_r²SCAN_eV": ["N bonded to H and 3 Ti, 0.0 Å deep: 396.56", "N bonded to 6 Ti, 2.3 Å deep: 397.12"], "structure": {"about": "In Å, with z along the outward normal. The atoms with lines are numbered, and the rest of the species and the slab's nearest atoms follow.", "cell_ang": [[10.347, 0.0, 0.0], [-5.174, 8.961, 0.0], [0.0, 0.0, 24.0]], "atoms": ["W1 0.00 0.00 0.00", "F2 -0.01 -0.02 1.92", "F3 -0.92 -1.63 0.17", "N4 0.00 0.01 -1.87", "F 1.63 -0.90 0.24", "F 0.92 1.63 0.20", "F -1.62 0.93 0.24", "H -2.57 1.48 -1.17", "H 2.57 -1.48 -1.17", "H -0.06 -2.98 -1.15", "H 0.04 2.97 -1.15", "H -2.55 -1.54 -1.14", "H 2.55 1.52 -1.15", "Ti -1.75 -0.01 -3.21", "Ti 0.87 -1.51 -3.21", "Ti 0.87 1.51 -3.22", "N -2.61 1.51 -2.19", "N 2.61 -1.50 -2.19", "N 0.00 -3.00 -2.16", "N -2.60 -1.50 -2.16", "N -0.01 3.00 -2.16", "N 2.60 1.49 -2.16", "N -0.86 1.49 -4.44", "N 1.72 0.00 -4.44", "N -0.86 -1.49 -4.44", "H 2.59 4.48 -1.13"]}, "run_times": ["the ground state of a slab in VASP, in PBEsol and then RPBE and then r²SCAN (125 atoms): 3,874 s on 16 vCPUs (Intel Xeon).", "a core hole of a slab in VASP, in PBEsol and then RPBE and then r²SCAN, 4 runs (125 atoms): 3,831 to 7,310 s each on 16 vCPUs (Intel Xeon)."]}